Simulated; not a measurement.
{"formula": "C8H6CdClN3O3S", "space_group": "P2_1", "property": "Seebeck coefficient against doping and temperature", "of": {"carriers": "electrons"}, "method": {"name": "Boltzmann equation at a constant relaxation time, on r²SCAN's bands with spin–orbit coupling and without rVV10", "program": "The DFT code and BoltzTraP2 26.3.1", "known_error": "In our only tests with gaps over 1 eV in r²SCAN, on three oxides and TiCoSb, whose gaps reach 2.2 eV, it fell short of all 14 measured coefficients, typically by a third. Our checks add no k-points between the lines that a note describes, so a value can occasionally be off by several times what they show, above all where many bands cross near an edge, as in a supercell."}, "notes": ["Each mass is that of one parabolic band with as many electrons and the same conductivity or Seebeck coefficient.", "The values without an axis are for grains of all orientations side by side. In so low a symmetry the axes are the conductivity's principal ones, which are found anew at each doping and temperature.", "While one sign of carrier conducts, the coefficient depends on how the relaxation time changes with energy, and not on its length. The second set of values has scattering in proportion to the density of states, which in doped crystals missed measurements by more, nearly always falling short, and sometimes had the wrong sign.", "The highest power factor is sought among the dopings of 10¹⁷ to 10²¹ per cm³ that give the coefficient the carriers' own sign, and leave the Fermi level within 0.5 eV of the gap.", "Doping only moves the Fermi level in the static crystal's bands, which is crude at 10²¹ per cm³. Phonon drag and polarons are left out, and whether the crystal can be so doped or so heated isn't calculated.", "The remaining notes are on the crystal's structure and ground state.", "The gap in r²SCAN+rVV10 is typically 20 to 30% too narrow, by our tests."], "caution": "Some of these results are doubtful; see the notes after them.", "structure": {"cell": {"a": 6.55, "b": 7.757, "c": 10.353, "beta": 99.32}, "sites": [["Cd", "2a", 0.0141, 0.0004, 0.4935], ["C", "2a", 0.0299, 0.7918, 0.9763], ["C", "2a", 0.0219, 0.247, 0.903], ["C", "2a", 0.12, 0.2872, 0.1352], ["C", "2a", 0.2216, 0.1964, 0.8919], ["C", "2a", 0.3192, 0.2371, 0.1228], ["C", "2a", 0.3714, 0.1898, 0.0029], ["C", "2a", 0.3964, 0.6041, 0.7204], ["C", "2a", 0.4344, 0.8801, 0.7006], ["O", "2a", 0.1212, 0.6124, 0.3226], ["O", "2a", 0.1305, 0.926, 0.3008], ["O", "2a", 0.3654, 0.7471, 0.1996], ["N", "2a", 0.2447, 0.6598, 0.6324], ["N", "2a", 0.2676, 0.834, 0.6203], ["N", "2a", 0.4815, 0.2391, 0.2333], ["H", "2a", 0.0849, 0.3222, 0.2303], ["H", "2a", 0.1864, 0.8317, 0.97], ["H", "2a", 0.2605, 0.1658, 0.7968], ["H", "2a", 0.4281, 0.4719, 0.7501], ["H", "2a", 0.4983, 1.0087, 0.7141], ["H", "2a", 0.4717, 0.6528, 0.0049], ["S", "2a", 0.1647, 0.7585, 0.2416], ["Cl", "2a", 0.2594, 0.2591, 0.5162]], "relaxed_in": "r²SCAN+rVV10", "starting_structure": "a measured one from the Crystallography Open Database"}, "values": {"net_doping_per_cm3": [1e+18, 1e+19, 1e+20, 1e+21], "seebeck_coefficient_microvolt_per_K": {"300 K": [-766, -567, -368, -165], "600 K": [-786, -588, -388, -182], "900 K": [-789, -590, -391, -184]}, "seebeck_coefficient_with_scattering_by_density_of_states_microvolt_per_K": {"300 K": [-796, -598, -400, -197], "600 K": [-809, -610, -411, -204], "900 K": [-804, -605, -406, -198]}, "seebeck_coefficient_by_axis_microvolt_per_K": {"best conducting": {"300 K": [-784, -586, -387, -179], "600 K": [-793, -594, -395, -187], "900 K": [-792, -593, -394, -186]}, "second": {"300 K": [-719, -521, -322, -120], "600 K": [-764, -566, -367, -166], "900 K": [-781, -583, -384, -181]}, "third": {"300 K": [-711, -512, -313, -102], "600 K": [-748, -549, -350, -146], "900 K": [-768, -569, -370, -168]}}, "conductivity_over_relaxation_time_1e18_per_ohm_m_s": {"300 K": [0.0017, 0.017, 0.16, 1.6], "600 K": [0.0014, 0.014, 0.14, 1.3], "900 K": [0.0011, 0.011, 0.11, 1.1]}, "conductivity_over_relaxation_time_by_axis_1e18_per_ohm_m_s": {"best conducting": {"300 K": [0.0036, 0.036, 0.36, 3.6], "600 K": [0.0033, 0.033, 0.33, 3.2], "900 K": [0.0028, 0.028, 0.28, 2.6]}, "second": {"300 K": [0.00092, 0.0091, 0.089, 0.7], "600 K": [0.00057, 0.0057, 0.056, 0.5], "900 K": [0.00044, 0.0044, 0.044, 0.4]}, "third": {"300 K": [0.00045, 0.0045, 0.044, 0.33], "600 K": [0.00025, 0.0025, 0.025, 0.2], "900 K": [0.00018, 0.0018, 0.018, 0.15]}}, "fermi_level_above_the_conduction_band_bottom_eV": {"300 K": [-0.18, -0.12, -0.06, 0.01], "600 K": [-0.4, -0.28, -0.16, -0.03], "900 K": [-0.62, -0.44, -0.26, -0.07]}, "conductivity_mass_in_electron_masses": {"300 K": [17, 17, 17, 18], "600 K": [21, 21, 21, 22], "900 K": [25, 25, 25, 27]}, "seebeck_mass_in_electron_masses": {"300 K": [8.2, 8.2, 8.1, 7.0], "600 K": [4.8, 4.8, 4.8, 4.1], "900 K": [3.3, 3.3, 3.2, 2.8]}, "highest_power_factor_over_relaxation_time_1e10_W_per_m_K2_s": {"300 K": 4.3, "600 K": 4.3, "900 K": 3.6}, "doping_at_that_power_factor_per_cm3": {"300 K": 8e+20, "600 K": 9e+20, "900 K": 8e+20}, "seebeck_coefficient_at_that_power_factor_microvolt_per_K": {"300 K": -189, "600 K": -197, "900 K": -202}, "gap_of_these_bands_eV": 4.32}, "ground_state": {"method": "r²SCAN+rVV10", "program": "dft", "energy_above_hull_meV_per_atom": 251, "magnetic_order": "none"}, "notes_on_the_results": {"notes": ["The electrons are so heavy that they may hop rather than move in bands, which the calculation assumes.", "The bands have a gap of 4.32 eV, against a gap of 4.33 eV without spin–orbit coupling.", "Within 0.3 eV of their bottom, the conduction bands have minima at the zone-boundary point k = (0.5, 0, 0) (one valley) and at the zone-boundary point k = (0, 0.5, 0.5) (one valley, 0.06 eV higher). Here k is in the reciprocal axes of the conventional cell. Valleys with a barrier of under 15 meV between them count as one. Where two bands cross, the interpolation can make the crossing look like a valley.", "The sums count the calculated bands' states within 1.2 eV of the band edges, with BoltzTraP2's limit on the Fermi function's argument (fd._FD_XMAX) set to 60. For the second set, our script finds the mean squared velocity at each energy in bins of 0.005 meV, on up to eight randomly shifted k-meshes.", "BoltzTraP2 interpolated the bands from 148 k-points that symmetry leaves distinct, and misses further points near the edges by about 1 meV. The crystal's lattice planes lie up to 10.2 Å apart, so each k-point near a band edge was put on a line of 12 across the zone, at right angles to those planes. As a check, the sums were repeated with lines of half as many, and with a Fourier series that is smoother from one line to the next, each time with other random shifts. That changes the given tables of Seebeck coefficients and conductivities by 1% or less, with a coefficient's size taken as at least 86 μV/K and at most 500."]}, "run_times": {"this_property": ["r²SCAN single point, 2 runs (46 atoms): 13 s (24 k-points) and 26 s (90 k-points) on 16 vCPUs (AMD EPYC).", "r²SCAN single point with band energies, 2 runs (46 atoms, 24 k-points): 31 s (bands at 55 k-points) and 36 s (bands at 31 k-points) on 16 vCPUs (AMD EPYC).", "r²SCAN+SOC single point with band energies, 2 runs (46 atoms, 24 k-points): 87 s (bands at 37 k-points) and 1.7 min (bands at 32 k-points) on 16 vCPUs (Intel Xeon).", "r²SCAN+SOC single point with band energies (46 atoms, 24 k-points, bands at 117 k-points): 3.1 min on 16 vCPUs (Intel Xeon).", "BoltzTraP2, band interpolation and Boltzmann transport, 3 runs (46 atoms, 44 bands): from 15 s (76 irreducible k-points) to 39 s (148 irreducible k-points) on 4 vCPUs (AMD EPYC), summing to 81 s.", "BoltzTraP2, band interpolation and search for valleys (46 atoms, 44 bands, 37 irreducible k-points): 3 s on 4 vCPUs (AMD EPYC).", "Together these used 2.2 vCPU-hours."]}}